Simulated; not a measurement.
{"formula": "Rb2PuCl6", "space_group": "P6_3mc", "property": "effective masses", "method": {"name": "r²SCAN+rVV10 without spin–orbit coupling or phonons, as the bare bands' conductivity masses, averaged over each edge's carriers at 300 K", "program": "The DFT code and BoltzTraP2 26.3.1"}, "notes": ["A carrier's mass is the harmonic mean over directions.", "The distance to the next band is the least at one k-point, among the states within 0.1 eV of the edge.", "The masses are averaged over magnetic domains.", "A density-of-states mass is that of one band with both spins which would hold as many carriers.", "The moments are held in their order, which a real crystal may have lost at 300 K. Another order, even of nearly the same energy, can halve or double a heavy mass.", "Values are capped at 50 mₑ. A heavier mass is only rough, and the interpolation's noise can make it far too light.", "In reality an actinide's 5f bands are much changed by spin–orbit coupling and by correlation, which are left out, so the figures for any edge that is made of them are only a rough guide.", "The remaining notes are on the crystal's structure and ground state.", "A partly filled 5f shell has several states in r²SCAN, and a calculation can end in one that is up to 0.1 eV per atom above the lowest, with another gap and another ranking of the magnetic orders.", "r²SCAN puts the filled 5f levels of plutonium too high and the empty ones too low, so the real gap may be much wider than r²SCAN's, as it was by 1.5 to 2 eV in our tests of three dioxides.", "r²SCAN+rVV10 can choose the wrong magnetic order, or give one to a crystal that really has none."], "caution": "Some of these results are doubtful; see the notes after them.", "structure": {"cell": {"a": 7.292, "c": 11.59}, "sites": [["Rb", "2a", 0, 0, 0], ["Rb", "2b", "1/3", "2/3", 0.2487], ["Pu", "2b", "1/3", "2/3", 0.8659], ["Cl", "6c", 0.1592, 0.8408, 0.748], ["Cl", "6c", 0.5001, 0.4999, 0.9958]], "relaxed_in": "r²SCAN+rVV10", "starting_structure": "a calculated one from the Materials Project"}, "values": {"electron_mass_mₑ": 37, "electron_masses_by_direction_mₑ": {"in the ab plane": 26, "along c": "over 50"}, "electron_density_of_states_mass_mₑ": 11, "effective_density_of_conduction_states_at_300_K_per_cm3": 8.8e+20, "conduction_bottom_at": "M", "distance_to_the_next_conduction_band_of_its_spin_eV": 0.0, "distance_to_the_conduction_bottom_of_the_other_spin_eV": 1.06, "hole_mass_mₑ": 5.0, "hole_masses_by_direction_mₑ": {"in the ab plane": 3.5, "along c": 29}, "hole_density_of_states_mass_mₑ": 7.9, "effective_density_of_valence_states_at_300_K_per_cm3": 5.6e+20, "valence_top_at": "Γ", "distance_to_the_next_valence_band_of_its_spin_eV": 0.0, "distance_to_the_valence_top_of_the_other_spin_eV": 0.73}, "ground_state": {"method": "r²SCAN+rVV10", "program": "dft", "energy_above_hull_meV_per_atom": 0, "magnetic_order": "ferromagnetic", "kind_of_order_is_decided_in_this_method": false}, "notes_on_the_results": {"notes": ["Electrons, whose edge lies at M: 25.8 mₑ in the ab plane and 310 along c, with a harmonic mean of 37.2. Their density-of-states mass, that of one band with both spins which would hold as many carriers as all their valleys do, is 10.7 mₑ. At the edge's own wavevector, the next band of its spin lies 0.01 eV higher. Among the states within 0.1 eV of the edge, that vertical distance falls to zero. The other spin's edge lies about 1.06 eV higher.", "The valence band comes within 0.02 eV of its top at M too.", "Two bands of one spin meet at the valence top.", "The gap of these bands, 1.22 eV, is well under HSE06's, 2.78, so their edges may be other states than the real ones, or have other shapes.", "The remaining notes are on the crystal's structure and ground state.", "The ground state's moments on plutonium are the spins alone, without the orbital moments that spin–orbit coupling brings. The real moments on plutonium, and their order, may be quite different, or they may vanish.", "The magnetic order is undecided, since the lowest states are too close to rank with confidence.", "A distortion to a lower symmetry strains the crystal by up to 0.7% and shifts atoms by up to 0.02 Å, which is averaged out in the structure that is given."], "on_the_method": {"known_error": "We have no test on magnets or on bands as narrow as its electrons' and holes', whose masses depend strongly on the functional, and whose real carriers often hop as small polarons."}}, "run_times": {"this_property": ["r²SCAN+rVV10 single point with band energies, 6 runs (18 atoms, 96 k-points, spin-polarised): from 99 s (bands at 1 k-point) to 7.0 min (bands at 320 k-points) on 16 vCPUs (AMD EPYC), summing to 22 min.", "BoltzTraP2, band interpolation and Boltzmann transport (18 atoms, 12 bands, 238 irreducible k-points): 6 s on 4 vCPUs (AMD EPYC).", "Together these used 6.0 vCPU-hours."]}}